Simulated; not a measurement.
{"formula": "Sc6RuPd", "space_group": "I4/mmm", "property": "optical response and colour of a metal", "method": {"name": "r²SCAN", "program": "dft", "known_error": "In our tests on 21 metals, its reflectance near 633 nm missed the measured one by 4 percentage points in the median, but by 19 to 28 in copper, TiN and AuAl₂, and in an earlier test by 38 in VN."}, "notes": ["The spectrum is that of independent particles, without local fields or spin–orbit coupling. The free electrons' damping isn't calculated, but taken as 0.1 eV. The transitions between bands are smeared by 0.1 eV, and their lifetimes, which would smooth peaks and dips, are left out.", "A reflectance is a flat surface's at normal incidence, and the colour is that of its mirror reflection in daylight. They and ε are means over polarisations. The film is free-standing and has that mean ε, and the sunlight is AM1.5G. The sphere is far smaller than the wavelength, and a value for a range is a mean over photon energy. The dip is the lowest clear local minimum from 390 to 750 nm, and its place is only rough.", "These are the figures of the magnetic order that is given, and can change much with that order. The plasma energy and colour can be far off if the moments are false.", "The lowest plasmon is taken as the first energy at which ε₁ rises through zero with an ε₂ under 2, or under 5 if that zero is sharp. The strongest peak of energy loss can lie far higher. Over 8 eV ε₁ often grazes zero, so the plasmon can be many eV wide, and another zero could have counted. Its energy hasn't been tested against measurement.", "The remaining notes are on the crystal's structure and ground state.", "r²SCAN can give a metal moments that are too large, or that the real one lacks, and can choose the wrong order."], "values": {"unscreened_plasma_energy_of_free_electrons_eV": 2.91, "least_unscreened_plasma_energy_over_polarisations_eV": 1.93, "polarisation_of_plasmon_and_onset": "across c", "lowest_plasmon_eV": 12.38, "interband_onset_eV": null, "reflectance_percent": {"450 nm": 45, "550 nm": 41, "633 nm": 45, "650 nm": 46}, "permittivity_at_633_nm": {"ε1": 0.37, "ε2": 12}, "dip_in_reflectance": {"wavelength_nm": 540, "reflectance_percent": 41}, "interband_ε2": {"0.5 eV": 58, "0.75 eV": 43, "1 eV": 33, "1.25 eV": 23, "1.5 eV": 16, "2 eV": 12, "3 eV": 11, "5 eV": 7.0}, "colour_CIELAB": {"L*": 71, "a*": 3, "b*": -3, "C*": 4}, "sunlight_absorbed_by_an_opaque_piece_percent": 46, "daylight_through_a_10_nm_film_percent": 36, "width_of_hyperbolic_range_eV": 0.0, "absorption_of_a_small_sphere_in_water_um2_per_um3": {"400 to 700 nm": 19, "700 to 1350 nm": 7.6}, "mean_interband_ε2_from_800_to_2500_nm": 33}, "structure": {"cell": {"a": 4.663, "c": 15.563}, "sites": [["Sc", "4e", 0, 0, 0.2465], ["Sc", "8g", 0, 0.5, 0.0999], ["Ru", "2a", 0, 0, 0], ["Pd", "2b", 0, 0, 0.5]], "relaxed_in": "r²SCAN", "starting_structure": "a calculated one from the Alexandria database"}, "ground_state": {"method": "r²SCAN", "program": "dft", "energy_above_hull_meV_per_atom": 74, "magnetic_order": "ferromagnetic"}, "notes_on_the_results": {"notes": ["The free electrons' plasma energy is 2.91 eV (3.3 across c and 1.9 along c). The plasmon is given for light polarised across c, where the crystal conducts best. That polarisation's ε₁ first rises through zero at 1.93 eV, but with an ε₂ of 12 that is too damped to count as a plasmon. The lowest zero that is sharp, or has little loss, is the plasmon at 12.38 eV.", "For light polarised across c, the ε₂ of the transitions between bands is already over 1 at 0.3 eV, the lowest energy that is looked at, so no onset is given. A clear window, in which it stays under 1 just above the plasmon, is looked for only where the plasmon lies under 5 eV.", "The absorption of a small sphere of it in water has no strong, clear peak between 0.5 and 5 eV, but rises to 75 μm² per μm³ by 5 eV. The sphere's plasmon needs ε₁ near −3.5 and a small ε₂.", "From 3.54 eV to 3.80 eV, ε₁ is negative for one polarisation and positive for another, and that is the widest of several such stretches. But to count as hyperbolic it has to be larger in size than ε₂ in both, and no such range is 0.05 eV wide. Within that stretch it comes nearest at 3.61 eV, where ε is −0.47 + 11i across c and 0.46 + 11i along c."]}, "run_times": {"this_property": ["r²SCAN single point with independent-particle optics (8 atoms, 512 k-points, 142 bands, k·p interpolation between the k-points, spin-polarised): 3.2 min on 4 vCPUs (Intel Xeon)."]}}